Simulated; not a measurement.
{"material": "amorphous Hf₆₄Lu₃₆ oxide", "nominal_atomic_percent": {"Hf": 22.7, "Lu": 12.77, "O": 64.54}, "how_its_cells_were_made": "The learned potential PET-MAD-S 1.6 cooled 6 melts of about 100 atoms (starting temperature 4300 to 4500 K) at 97 to 280 K/ps, with its pressure corrected to DFT's, to 45% of their starting temperature, and then to 300 K in a few ps. VASP, in r²SCAN+rVV10 without spin, then relaxed each glass's atoms and volume at 0 K. Springs kept the hot anions from pairing. So fast a quench leaves more disorder than a real glass has, and the composition may really crystallise or unmix.", "cell": "Number 1 of 6. One cell's values scatter about the glass's.", "atoms_in_the_cell": {"Hf": 22, "Lu": 12, "O": 62}, "structure": {"method": "A learned potential's quench, last relaxed in r²SCAN+rVV10 by our DFT code.", "cubic_cell_side_angstrom": 10.52, "positions_angstrom": {"Hf": [[2.59, 9.86, 10.3], [6.04, 6.65, 4.06], [5.42, 1.15, 6.1], [3.34, 2.72, 9.35], [8.73, 2.28, 2.46], [7.19, 10.11, 3.61], [0.79, 4.44, 6.87], [4.71, 4.25, 6.67], [7.86, 7.68, 9.46], [7.92, 2.64, 8.79], [0.06, 10.08, 3.26], [8.34, 9.37, 6.6], [8.84, 10.39, 0.36], [6.12, 3.61, 3.7], [5.62, 1.66, 1.25], [5.23, 8.04, 6.86], [0.31, 7.92, 8.54], [2.96, 6.39, 9.28], [2.44, 2.26, 4.99], [0.48, 1.36, 8.26], [3.47, 4.59, 1.88], [5.66, 10.25, 9.25]], "Lu": [[8.89, 2.17, 5.69], [1.32, 2.22, 1.51], [3.42, 9.71, 3.44], [2.5, 9.67, 6.68], [10.2, 7.22, 5.07], [5.91, 5.01, 9.79], [3.0, 6.62, 4.45], [0.26, 4.51, 3.68], [7.67, 5.65, 6.86], [0.71, 7.45, 1.66], [8.55, 5.41, 1.3], [5.5, 7.98, 1.27]], "O": [[4.54, 5.15, 3.58], [1.19, 5.99, 8.28], [4.58, 6.23, 5.99], [6.52, 4.06, 7.89], [9.56, 5.32, 6.05], [2.37, 3.76, 0.4], [9.09, 0.82, 3.94], [7.55, 0.62, 1.81], [4.44, 2.24, 7.67], [9.55, 0.35, 6.92], [6.87, 8.23, 3.03], [1.2, 8.4, 3.77], [7.03, 9.22, 0.06], [8.61, 3.51, 3.99], [3.54, 7.7, 8.01], [4.18, 6.08, 0.46], [6.87, 9.12, 8.03], [4.36, 7.68, 3.05], [1.26, 5.77, 5.19], [7.03, 3.09, 1.83], [6.48, 4.73, 5.38], [7.95, 4.18, 10.04], [9.37, 9.2, 9.34], [4.68, 2.88, 5.18], [1.78, 1.28, 10.04], [3.69, 0.55, 5.1], [1.66, 1.09, 6.59], [10.16, 0.94, 1.63], [6.95, 7.39, 5.75], [9.58, 3.05, 7.6], [4.93, 3.3, 0.06], [9.56, 6.8, 10.31], [3.78, 8.52, 5.38], [8.95, 7.53, 7.52], [1.61, 0.84, 3.54], [4.55, 2.77, 2.51], [4.61, 10.09, 7.5], [6.79, 1.28, 9.92], [9.41, 1.41, 9.65], [2.07, 5.93, 2.44], [6.34, 6.71, 8.35], [9.03, 9.06, 4.68], [6.99, 5.44, 2.87], [0.77, 8.3, 6.62], [3.91, 4.73, 8.57], [10.11, 3.6, 1.75], [9.7, 9.07, 1.72], [9.85, 6.31, 2.91], [2.04, 9.65, 1.61], [1.51, 3.11, 8.34], [1.72, 7.8, 10.19], [7.18, 1.62, 7.07], [6.65, 1.62, 4.29], [6.94, 6.6, 0.41], [0.45, 3.01, 5.3], [2.71, 3.97, 6.18], [4.42, 8.93, 10.19], [1.38, 9.8, 8.62], [6.53, 9.9, 5.55], [2.12, 3.4, 3.18], [4.18, 0.87, 10.31], [5.21, 10.38, 2.41]]}}, "density": {"method": "The volume that VASP's r²SCAN+rVV10 gave after the learned potential's quench.", "known_error": "It was 4% from the measured density (root mean square) in 45 oxide glasses and dense films.", "g_per_cm3": 10.0}, "thermal_conductivity": {"method": "Calculated by the harmonic theory of Allen and Feldman, in r²SCAN+rVV10 without spin, by our plane-wave PAW DFT code. That relaxed the cell's atoms again at its volume, to 0.003 eV/Å, and found its force constants by perturbation theory, at 500 eV and Γ. They were interpolated to 4×4×4 wavevectors, with the long-ranged forces of the Born charges. A mode's diffusivity sums its couplings to the others by the heat flux, and we gave that sum's delta function a Gaussian's standard deviation of 1.2 meV, which is four spacings of the lower half of the modes. The modes have Bose–Einstein statistics, and the structure is frozen at every temperature. Anharmonicity, the long free paths of sound waves, any electrons' heat and a film's interfaces are left out.", "known_error": "It usually reads low, and it failed its check on films. For about 55 bulk oxide glasses at room temperature, it gave a median 0.8 of the measured value, and 0.65 to 1.1 for eight in ten. About a quarter of those were measured as diffusivities, which we multiplied by our own heat capacities. For 19 oxide and nitride films the median was 0.8 too, but that range was 0.5 to 1.6, and it predicted the changes between one laboratory's films no better than assuming none. In–Zn and In–Ga–Zn oxides read 0.45 to 0.75, and no oxide of Hf or Zr could be checked. Other temperatures are nearly unchecked, and the cold values can be much lower still, as Si₃N₄'s was at 100 K.", "cautions": ["Some of these results are doubtful; see the notes after them."], "at_300_k_w_per_m_k": 0.919, "along_x_y_and_z_at_300_k_w_per_m_k": [0.909, 0.959, 0.889], "by_temperature_w_per_m_k": {"100 K": 0.457, "150 K": 0.629, "200 K": 0.759, "250 K": 0.853, "300 K": 0.919, "400 K": 1.0, "500 K": 1.04, "600 K": 1.07}, "notes_on_the_results": {"cautions": ["In this cell, some interpolated modes away from Γ are imaginary, and are left out."]}}, "dielectric_response": {"method": "Perturbation theory in r²SCAN+rVV10 by our DFT code, on a shifted 2×2×2 mesh, with the ions' part from the harmonic modes at Γ. One soft mode can dominate that part in a cell.", "known_error": "These weren't themselves checked against measurements. In 356 oxide cells both constants were a median 2% above those of a method in VASP, whose static constant erred by about 25% against measured oxides. That one was 1.6 to 1.8 times too high for five of nine films with much La or Zr, and only 0.4 to 0.6 of the four highest measured constants, those of Nb₂O₅, SrTa₂O₆, LaLuO₃ and a bismuth borate.", "electronic_dielectric_constant": 4.42, "static_dielectric_constant": 26.4, "mean_born_charges_e": {"Hf": 4.93, "Lu": 3.77, "O": -2.48}}, "notes_on_the_results": {"remarks": ["1 of the 6 melts showed Bragg peaks at first, and ended amorphous only when cooled again, faster."]}, "run_times": ["r²SCAN+rVV10 relaxation, perturbation theory with a field and Allen–Feldman sums in our DFT code (96 atoms): 818 s on 16 vCPUs (AMD EPYC)."]}